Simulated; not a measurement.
{"formula": "PtSi2", "space_group": "Pnnm", "property": "orbital make-up of the electronic states", "method": {"name": "r²SCAN, with Löwdin's projections of the states", "program": "our DFT code", "known_error": "In our tests on 61 crystals, our DFT code and VASP agreed within 0.05 eV on a centre and 1 point on a share nine times in ten, but another choice of orbitals often changes a share by 10 to 60% of itself, and typically moves a centre by 0.1 eV, or by 0.3 for an early metal's d and 0.7 for a metal's p."}, "notes": ["Our DFT code projects the states on free atoms' orbitals, made orthogonal by Löwdin's method, and our own script averages over energy, so counts and shares are approximate.", "A shell's centre is the mean energy of the middle 80% of its filled states, over all its element's atoms, and its marks are the means around their 10% and 90% points. Its count includes its share of the bonds, so a formally empty shell has one too.", "Energies are from the Fermi level, and states are counted down to −12 eV, or −17 for Si 3p. A shell may have gaps between its marks, so its centre is a mean and needn't be a level. Weight in a distant band can pull a mark far out, and the centre too.", "Densities of states are of both spins, and are converged to about 5%, except beside narrow peaks and in dips. Those at the Fermi level are averaged over about 0.1 eV, so beside a steep edge they take in its tail.", "The rest of the states lies in shells that aren't named, such as most elements' outer s, or in no orbital, as between the atoms. Most metals' empty p shells aren't projected on, so their neighbours' counts and shares take in part of that weight.", "These states are calculated without spin–orbit coupling, which would split Pt 5d."], "structure": {"cell": {"a": 5.621, "b": 6.05, "c": 2.821}, "sites": [["Pt", "2a", 0, 0, 0], ["Si", "4g", 0.1629, 0.3773, 0]], "relaxed_in": "r²SCAN", "starting_structure": "a calculated one from the Alexandria database"}, "values": {"filled_shells": {"Pt 5d": {"electrons_per_atom": 8.9, "centre_eV": -4.69, "lower_mark_eV": -7.1, "upper_mark_eV": -2.6}, "Si 3p": {"electrons_per_atom": 2.7, "centre_eV": -3.99, "lower_mark_eV": -8.8, "upper_mark_eV": -0.7}}, "states_at_the_fermi_level_per_eV_per_atom": 0.33, "mean_states_per_eV_per_atom_in_ranges_from_the_fermi_level": {"−1.5 to 0 eV": 0.39, "−0.3 to 0 eV": 0.34, "0 to 0.3 eV": 0.25, "0 to 1.5 eV": 0.21}, "shares_at_the_fermi_level_percent": {"Si 3p": 57, "Pt 5d": 29, "the rest": 14}, "states_at_the_fermi_level_per_eV_per_atom_of_its_element": {"Pt 5d": 0.29, "Si 3p": 0.29}}, "ground_state": {"method": "r²SCAN", "program": "our DFT code", "energy_above_hull_meV_per_atom": 42, "magnetic_order": "none"}, "notes_on_the_results": {"notes": ["Within 1.5 eV of the Fermi level the density of states, per eV and atom and averaged over about 0.1 eV, is highest (0.47) at −1.10 eV. Within 1.5 eV of the Fermi level it is lowest (0.12) at the upper end of that range.", "The remaining notes are on the crystal's structure and ground state.", "Another structure of this formula, one built by analogy with a form of NiSi₂, in space group Fm-3m, lies 11 meV per atom below the crystal."]}, "run_times": {"this_property": ["Our DFT code, r²SCAN single point with density of states (6 atoms, 546 k-points, 3,036-point k-mesh for the density of states): 8 s on 16 vCPUs (AMD EPYC)."]}}